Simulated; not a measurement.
{"formula": "Cu2GaAlSe4", "space_group": "I-42m", "property": "point defect", "of": {"defect": "Cu vacancy"}, "method": {"name": "r²SCAN supercell at one k-point, searched from several starting structures in PBEsol, corrected for its size, and set against HSE06's band edges", "program": "VASP 6.6.1, with our DFT code for the band edges and the permittivity, and pydefect 0.10.1 for the correction"}, "notes": ["Charges from +1 to −1 were calculated, in a supercell of 48 atoms whose images lie 10.4 Å apart. There, at one mean-value k-point, away from Γ, VASP relaxed six defect structures with PBEsol, and then, with r²SCAN, the best at each charge that the defect held. A relaxation stops, often at its first step in the second functional, once it is predicted to gain under 4 meV more in the first or 8 meV in the second, and that gain is counted. One that runs out of steps may have up to 50 meV left. The size correction (after Kumagai and Oba) uses a static permittivity of 9.9 to 10.7 by axis.", "The remaining notes are on the crystal's structure and ground state.", "r²SCAN puts Cu's and Ag's filled d levels too high, so such a compound's gap is typically 0.6 to 1.1 eV too narrow, and can close."], "structure": {"cell": {"a": 5.542, "c": 11.294}, "sites": [["Cu", "4d", 0, 0.5, 0.25], ["Ga", "2a", 0, 0, 0], ["Al", "2b", 0, 0, 0.5], ["Se", "8i", 0.2481, 0.2481, 0.3728]], "relaxed_in": "r²SCAN", "starting_structure": "a calculated one from the Alexandria database"}, "values": {"host_band_gap_eV": 1.37, "stable_charges": [0, -1], "transition_levels": [{"charges": "0/-1", "above_valence_band_eV": 0.08, "below_conduction_band_eV": 1.29, "kind": "shallow acceptor"}], "formation_energy_with_fermi_level_at_valence_band_top_eV": {"0": 0.34, "-1": 0.41}, "formation_energy_with_fermi_level_in_mid_gap_eV": -0.27, "growth_for_these_energies": {"favours_the_defect": "most", "chemical_potentials_from_elements_at_0_K_eV": {"Cu": -0.49}, "in_equilibrium_with": ["the phases into which the crystal would decompose, in its place", "elemental Se", "solid CuAlSe₂ from the Materials Project", "solid CuAl₅Se₈ (structure by analogy)"]}, "opposite_growth": {"chemical_potentials_from_elements_at_0_K_eV": {"Cu": 0.0}, "in_equilibrium_with": ["the phases into which the crystal would decompose, in its place", "elemental Cu"], "adds_to_formation_energy_eV": 0.49}}, "ground_state": {"method": "r²SCAN", "program": "our DFT code", "energy_above_hull_meV_per_atom": 13, "magnetic_order": "none"}, "notes_on_the_results": {"notes": ["Aligned by the mean electrostatic potential, HSE06's valence-band top lies 0.63 eV below r²SCAN's, and its conduction-band bottom 0.12 eV above r²SCAN's, whose gap is 0.62 eV with the supercell's settings. Unless it is said below, a deep level stays put while those edges move, so its depth changes by that edge's shift.", "The level (0/−1) is shallow: no deeper state of its hole was found by a search that began in PBEsol, and a hydrogen-like model with a calculated band mass of 0.62 free-electron masses binds it by roughly 0.077 eV.", "At a charge of −1, its 4 nearest Se (at first 2.40 Å away) move about 0.1 Å inwards.", "These energies put the crystal 13 meV per atom above its competing phases of other formulas, which is within the functional's error, so it is taken as level with them, which narrows the chemical potentials' range or fixes them.", "With the Fermi level less than 0.95 eV below the conduction-band bottom its energy is below zero, so it would form until it had pushed the Fermi level back.", "The remaining notes are on the crystal's structure and ground state.", "Another structure of this formula, one from the Materials Project in space group I-4, lies 12 meV per atom below the crystal."], "on_the_method": {"known_error": "This sort of defect wasn't checked systematically, but donors' levels deeper than 0.1 eV were 0.4 eV from measured ones on average, and anion vacancies' 0.6 eV; formation energies were 0.5 eV off for Schottky and Frenkel pairs, nearly all in halides, and a like calculation of neutral oxygen vacancies was 0.8 eV off."}}, "run_times": {"this_property": ["Our DFT code, r²SCAN single point (8 atoms, 75 k-points): 7 s on 4 vCPUs (AMD EPYC).", "Our DFT code, HSE06 single point with band energies (8 atoms, 5×5×5 k-mesh, bands at 1 k-point): 75 s on 16 vCPUs (AMD EPYC).", "Our DFT code, r²SCAN single point with band energies (8 atoms, 147 k-points, bands at 4 k-points): 8 s on 4 vCPUs (AMD EPYC).", "Our DFT code, r²SCAN DFPT Γ-point phonons, permittivity and Born charges with their ground state (8 atoms, 245 k-points, further k-points of its own for the field's response): 2.5 min on 16 vCPUs (Intel Xeon).", "pydefect, finite-size charge corrections, 5 runs: 2 to 3 s each on 4 vCPUs (AMD EPYC), summing to 11 s.", "Its runs, timed or not, include those on the perfect crystal, and any on an element, but not those behind its hull of competing phases."]}}